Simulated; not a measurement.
{"material": "amorphous SiO₂/largely crystalline HfO₂ with an oxide layer of 50% Ba and 50% Pa", "family": "dipole layers between amorphous silica and largely crystalline hafnia", "design": {"dopant": "Ba", "codopant": "Pa", "share": 50}, "added_cations_1e14_per_cm2": {"Ba": 3.63, "Pa": 3.63}, "method": "Learned potentials made this structure. NEP89 quenched the two films, and PET-MAD relaxed them, and then, with every mass set to 25 u, melted the middle of the stack at 5000 K, held it at 3200 K for 4.5 ps, cooled it to 1400 K in 9 ps and then to 100 K, and relaxed it. r²SCAN at 500 eV (PAW, Γ point, dipole correction) then relaxed it for up to 12 steps, towards 0.12 eV/Å. Atoms tagged 0 stayed where the potentials put them, and those tagged 2 moved as one body. The undoped stacks' and crystalline oxides' values were calculated beforehand in the DFT code, with the same PAW files. A threshold shift is the vacuum step of a blank, which is the same stack with a layer of HfO₂, less this stack's.", "check_against_measurements": "This method missed its check: for six elements, differences between mean shifts were 0.32 V off, where 0.25 was allowed and predicting no change gives 0.44. That supports a large change's direction, and not its size. The other quantities are unchecked. No measured shift was compared for Ba. No measured shift was compared for Pa.", "limits": "There is no silicon channel, gate metal or fixed charge, and the layer was put at the interface by hand. The potentials have no explicit long-range electrostatics. PET-MAD's energies favour large dipoles more than r²SCAN's do, so it probably exaggerates differences between layers. The slab's free faces can set its gap. The melt's height is fixed by an assumed volume for each oxide, which the added thickness mostly repeats.", "note": "This is one small glass. Its step scatters from glass to glass by 0.6 to 1.2 V, depending on the layer, so only the mean of many is a prediction. A state's shares are as the DFT code divides it among the atoms, and another division would give other shares.", "zero_of_the_shifts": "The blank only adds HfO₂ to HfO₂, which should shift nothing, yet its vacuum step lies 0.26 ± 0.05 V from that of the stack with no layer, for an unknown cause. So the zero of these shifts is unsure by about that much, and those from the blank were mostly more negative than the measured ones.", "threshold_shift_of_all_cells_V": {"mean": -0.665, "standard_error": 0.073, "cells": 128, "mean_from_the_stack_with_no_layer": -0.401}, "r2SCAN": {"vacuum_step_hafnia_less_silica_eV": -0.245, "slab_gap_eV": 2.568, "highest_filled_state_shares": {"O": 0.95, "Si": 0.0, "Hf": 0.04, "Pa": 0.0, "Ba": 0.0}, "lowest_empty_state_shares": {"O": 0.1, "Si": 0.0, "Hf": 0.0, "Pa": 0.89, "Ba": 0.0}, "threshold_shift_V": -0.671, "largest_force_left_eV_per_angstrom": 1.135, "dopants": {"Ba": {"effective_coordination_number": 5.64, "oxygen_bond_angstrom": 2.701, "share_of_its_oxygens_on_Si": 0.67, "share_of_its_oxygens_on_Hf": 0.43}, "Pa": {"effective_coordination_number": 5.77, "oxygen_bond_angstrom": 2.195, "share_of_its_oxygens_on_Si": 0.38, "share_of_its_oxygens_on_Hf": 0.58}}, "Si_O_Si_bridges": 41, "oxygens_on_one_Si": 14, "O_O_bonds": 0}, "structure_from_the_learned_potentials": {"cell_angstrom": [10.5, 10.5, 30.0], "elements": "O O O O O O O O O O Si O O Si O Si O Si Si Si O O Si O Si Si O O O O O O O O O Si Si Si Si O O O O Si Si Si Si O O O O O O Si O Si Si Si O Si Si O O O Si O O O O O O O O O Hf O O Hf O O O O Hf Hf O Hf Hf O O O O O O O Hf Hf Hf O O O Hf O O O O Hf O O O O O Hf Hf O O O O Hf O O O Hf Hf O O Hf Hf O O O Hf O Hf O O Hf Hf O Hf O Hf O O O O O O O O Pa Pa Ba O O O O O Ba O Pa O Ba O O Pa Ba", "tags": "1111110101100110011011001100011111101000000011001010110101000101010000002122121222221111211211111221122111122212122222112121221122222111112122111111111111111111111111", "positions_angstrom": [[3.896, 8.935, 16.873], [2.71, 7.496, 14.85], [8.928, 10.172, 10.784], [1.022, 10.429, 10.432], [10.35, 4.012, 10.555], [5.589, 0.461, 16.905], [4.453, 9.65, 6.886], [8.887, 9.49, 15.237], [8.537, 1.467, 6.437], [1.137, 6.307, 10.101], [2.434, 6.027, 11.088], [7.376, 3.233, 5.124], [0.946, 4.693, 7.126], [1.745, 0.441, 11.763], [6.206, 0.139, 10.75], [6.876, 3.673, 9.047], [5.668, 2.308, 6.649], [6.309, 7.813, 12.266], [1.321, 3.308, 10.64], [7.638, 4.477, 6.165], [9.19, 6.14, 11.267], [6.995, 2.122, 9.481], [7.037, 1.801, 5.909], [3.736, 7.984, 8.945], [9.943, 9.699, 16.442], [10.134, 10.205, 9.675], [4.227, 7.091, 6.538], [0.634, 2.072, 6.717], [2.06, 8.692, 7.019], [9.001, 2.648, 14.702], [3.917, 5.966, 10.432], [2.257, 4.419, 11.402], [7.406, 9.042, 12.43], [7.747, 1.277, 12.659], [1.572, 2.981, 18.758], [10.15, 5.696, 7.15], [7.823, 2.7, 13.602], [1.544, 3.213, 7.455], [5.978, 0.838, 9.296], [6.539, 0.26, 5.532], [0.088, 8.867, 8.851], [5.784, 6.479, 8.514], [7.687, 3.846, 7.663], [4.573, 2.698, 7.775], [7.867, 5.207, 11.652], [4.824, 7.053, 9.679], [0.469, 8.68, 7.269], [9.09, 5.178, 6.024], [6.521, 3.178, 14.404], [5.279, 3.87, 8.69], [7.562, 7.73, 18.996], [10.352, 9.984, 6.494], [1.495, 2.062, 11.673], [7.565, 0.016, 11.661], [9.738, 0.863, 8.624], [4.025, 0.027, 16.523], [5.798, 6.813, 6.907], [10.194, 5.573, 10.101], [4.536, 1.378, 8.731], [9.944, 0.983, 7.024], [3.575, 8.362, 7.356], [8.188, 3.926, 12.529], [6.461, 5.6, 6.078], [3.268, 10.39, 11.868], [6.073, 9.755, 6.749], [5.707, 7.851, 10.769], [9.519, 5.755, 8.643], [6.605, 8.215, 6.597], [3.15, 3.108, 7.114], [6.627, 10.364, 8.164], [1.504, 2.949, 9.043], [10.481, 7.232, 6.752], [4.57, 1.25, 23.059], [8.296, 6.133, 16.723], [1.068, 7.971, 24.448], [1.065, 9.225, 22.865], [6.151, 4.21, 16.956], [6.317, 5.386, 23.348], [7.938, 5.099, 19.19], [1.07, 6.499, 23.06], [6.316, 4.012, 24.818], [8.064, 9.227, 22.865], [9.817, 5.388, 23.348], [4.57, 2.719, 24.45], [2.782, 2.611, 20.952], [1.487, 4.55, 17.348], [9.664, 0.993, 19.168], [1.058, 5.446, 19.317], [8.067, 6.502, 23.058], [6.435, 2.604, 20.708], [8.003, 2.352, 18.441], [1.071, 3.974, 22.868], [6.381, 5.057, 21.293], [2.777, 7.88, 21.088], [2.945, 6.476, 19.614], [1.101, 9.094, 20.652], [2.159, 7.836, 16.852], [2.819, 1.572, 24.876], [2.817, 4.013, 24.826], [4.494, 2.509, 19.025], [8.177, 3.83, 20.741], [9.813, 1.573, 24.875], [2.819, 6.823, 24.876], [9.81, 4.992, 21.273], [2.98, 6.048, 17.493], [4.559, 3.682, 20.767], [2.294, 3.786, 15.766], [6.317, 9.263, 24.823], [8.068, 1.255, 23.05], [4.568, 6.502, 23.056], [2.789, 10.406, 21.17], [9.815, 0.137, 23.349], [1.07, 3.892, 20.671], [6.316, 6.82, 24.875], [9.817, 6.823, 24.874], [4.574, 9.226, 22.863], [4.565, 3.974, 22.867], [2.817, 0.137, 23.348], [2.793, 5.122, 21.217], [9.715, 10.359, 21.114], [1.067, 1.25, 23.065], [4.547, 9.064, 20.797], [4.569, 7.971, 24.448], [9.841, 7.898, 20.372], [2.818, 9.264, 24.817], [8.068, 2.721, 24.444], [2.758, 1.286, 19.334], [6.309, 10.344, 21.149], [8.068, 3.979, 22.862], [6.322, 1.57, 24.873], [8.067, 7.971, 24.449], [9.816, 4.014, 24.819], [6.32, 0.134, 23.347], [9.839, 2.614, 20.381], [4.443, 10.446, 19.299], [6.233, 6.396, 19.782], [8.014, 9.001, 20.724], [0.926, 9.267, 15.901], [1.068, 2.723, 24.452], [1.015, 0.179, 19.32], [2.818, 5.385, 23.353], [9.812, 9.264, 24.82], [5.235, 8.013, 13.437], [4.66, 7.659, 19.297], [6.994, 6.328, 12.474], [1.103, 10.243, 13.092], [2.921, 0.949, 17.249], [7.968, 10.354, 19.14], [7.246, 4.702, 10.238], [9.541, 6.715, 18.418], [3.192, 8.921, 13.51], [4.476, 4.665, 15.074], [10.04, 3.893, 17.031], [6.342, 7.804, 21.213], [9.939, 0.682, 17.126], [3.741, 0.027, 14.876], [2.366, 7.169, 12.218], [9.985, 8.19, 13.444], [0.543, 6.424, 16.829], [6.174, 1.217, 18.986], [4.6, 5.164, 19.448], [6.801, 8.563, 16.541], [9.514, 8.662, 17.608], [1.669, 8.072, 18.835], [8.017, 3.875, 16.67], [0.981, 1.73, 15.202]]}, "structure_after_r2SCAN": {"cell_angstrom": [10.5, 10.5, 30.0], "elements": "O O O O O O O O O O Si O O Si O Si O Si Si Si O O Si O Si Si O O O O O O O O O Si Si Si Si O O O O Si Si Si Si O O O O O O Si O Si Si Si O Si Si O O O Si O O O O O O O O O Hf O O Hf O O O O Hf Hf O Hf Hf O O O O O O O Hf Hf Hf O O O Hf O O O O Hf O O O O O Hf Hf O O O O Hf O O O Hf Hf O O Hf Hf O O O Hf O Hf O O Hf Hf O Hf O Hf O O O O O O O O Pa Pa Ba O O O O O Ba O Pa O Ba O O Pa Ba", "tags": "1111110101100110011011001100011111101000000011001010110101000101010000002122121222221111211211111221122111122212122222112121221122222111112122111111111111111111111111", "positions_angstrom": [[3.168, 8.774, 16.029], [1.608, 7.534, 14.384], [8.858, 10.021, 10.667], [0.984, 10.515, 10.338], [10.303, 3.923, 10.544], [4.855, 0.232, 16.683], [4.453, 9.65, 6.886], [8.101, 9.237, 15.092], [8.537, 1.467, 6.437], [1.069, 6.245, 10.196], [2.447, 5.9, 11.029], [7.376, 3.233, 5.124], [0.946, 4.693, 7.126], [1.636, 0.335, 11.747], [6.154, 0.065, 10.704], [6.876, 3.673, 9.047], [5.668, 2.308, 6.649], [6.143, 7.704, 12.329], [1.278, 3.223, 10.654], [7.638, 4.477, 6.165], [9.128, 6.029, 11.304], [6.991, 2.122, 9.496], [7.037, 1.801, 5.909], [3.736, 7.984, 8.945], [9.087, 9.477, 16.34], [10.096, 10.181, 9.647], [4.227, 7.091, 6.538], [0.634, 2.072, 6.717], [2.06, 8.692, 7.019], [8.284, 2.554, 14.697], [3.777, 5.743, 10.12], [2.221, 4.318, 11.434], [7.318, 8.867, 12.297], [7.84, 1.067, 12.536], [0.826, 2.779, 18.411], [10.15, 5.696, 7.15], [7.443, 2.506, 13.324], [1.544, 3.213, 7.455], [5.978, 0.838, 9.296], [6.539, 0.26, 5.532], [0.088, 8.867, 8.851], [5.784, 6.479, 8.514], [7.687, 3.846, 7.663], [4.573, 2.698, 7.775], [7.767, 5.144, 11.666], [4.732, 6.938, 9.645], [0.469, 8.68, 7.269], [9.09, 5.178, 6.024], [5.932, 2.756, 13.541], [5.279, 3.87, 8.69], [6.809, 7.386, 18.751], [10.352, 9.984, 6.494], [1.454, 1.989, 11.731], [7.521, -0.177, 11.568], [9.738, 0.863, 8.624], [3.336, -0.072, 16.171], [5.798, 6.813, 6.907], [10.138, 5.497, 10.128], [4.536, 1.378, 8.731], [9.944, 0.983, 7.024], [3.575, 8.362, 7.356], [8.047, 3.783, 12.444], [6.461, 5.6, 6.078], [3.133, 10.248, 11.885], [6.073, 9.755, 6.749], [5.489, 7.646, 10.865], [9.519, 5.755, 8.643], [6.605, 8.215, 6.597], [3.15, 3.108, 7.114], [6.627, 10.364, 8.164], [1.504, 2.949, 9.043], [10.481, 7.232, 6.752], [3.725, 0.922, 22.712], [7.476, 5.881, 16.494], [0.223, 7.644, 24.102], [0.22, 8.897, 22.519], [5.395, 3.544, 16.456], [5.472, 5.059, 23.002], [7.047, 4.791, 18.822], [0.225, 6.172, 22.714], [5.471, 3.684, 24.472], [7.219, 8.899, 22.519], [8.972, 5.061, 23.002], [3.724, 2.392, 24.104], [1.919, 2.309, 20.645], [0.723, 4.334, 16.979], [8.828, 0.71, 18.993], [0.259, 5.257, 18.985], [7.222, 6.175, 22.712], [5.55, 2.306, 20.485], [7.238, 2.149, 18.446], [0.226, 3.646, 22.522], [5.546, 4.756, 20.939], [1.965, 7.572, 20.736], [2.146, 6.191, 19.258], [0.294, 8.799, 20.321], [1.354, 7.594, 16.503], [1.974, 1.244, 24.529], [1.972, 3.685, 24.48], [3.675, 2.188, 18.762], [7.341, 3.49, 20.373], [8.968, 1.246, 24.529], [1.974, 6.496, 24.53], [8.938, 4.72, 20.868], [2.18, 5.83, 17.143], [3.691, 3.407, 20.444], [1.241, 3.453, 15.376], [5.472, 8.936, 24.477], [7.223, 0.927, 22.703], [3.723, 6.174, 22.71], [1.958, 10.097, 20.833], [8.97, -0.19, 23.003], [0.242, 3.635, 20.324], [5.471, 6.493, 24.529], [8.972, 6.495, 24.528], [3.729, 8.898, 22.517], [3.72, 3.647, 22.521], [1.972, -0.19, 23.002], [1.982, 4.828, 20.861], [8.88, 10.035, 20.794], [0.222, 0.922, 22.719], [3.704, 8.747, 20.454], [3.724, 7.643, 24.102], [9.05, 7.589, 20.092], [1.973, 8.936, 24.471], [7.222, 2.394, 24.098], [1.937, 0.999, 19.046], [5.463, 10.043, 20.794], [7.223, 3.651, 22.516], [5.477, 1.242, 24.526], [7.222, 7.644, 24.103], [8.971, 3.687, 24.473], [5.475, -0.193, 23.001], [9.103, 2.299, 20.199], [3.602, 10.142, 18.97], [5.405, 6.092, 19.455], [7.199, 8.659, 20.401], [0.095, 9.13, 15.834], [0.222, 2.395, 24.106], [0.188, -0.084, 19.012], [1.973, 5.057, 23.006], [8.968, 8.937, 24.474], [5.131, 8.028, 13.54], [3.861, 7.391, 18.897], [6.916, 6.253, 12.528], [0.883, 10.011, 12.942], [2.148, 0.668, 16.95], [7.115, 10.059, 18.862], [7.185, 4.742, 10.206], [8.795, 6.393, 18.171], [2.933, 8.771, 13.481], [3.728, 2.906, 14.507], [9.195, 3.941, 17.159], [5.476, 7.508, 20.882], [9.021, 0.49, 16.937], [3.197, 0.301, 14.577], [2.678, 7.046, 12.106], [9.639, 7.781, 13.652], [-0.226, 6.267, 16.403], [5.359, 0.927, 18.818], [3.778, 4.868, 19.082], [6.035, 8.228, 16.296], [8.724, 8.398, 17.476], [0.909, 7.856, 18.47], [7.304, 3.645, 16.563], [0.106, 1.318, 14.927]]}, "run_times": ["melt and quench of 2 cells with the learned potential PET-MAD, 64 runs (166 atoms): 2,533 to 7,048 s each on 4 vCPUs (AMD EPYC, Intel Xeon).", "r²SCAN relaxation, 128 runs (166 atoms): 292 to 1,799 s each on 16 vCPUs (AMD EPYC, Intel Xeon).", "HSE06 single point, 4 runs (166 atoms): 450 to 884 s each on 16 vCPUs (AMD EPYC, Intel Xeon)."]}